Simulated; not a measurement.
{"formula": "CrNi5Sb", "space_group": "P4/mmm", "property": "magnetic ground state among collinear orders", "method": {"name": "r²SCAN", "program": "dft", "known_error": "On metals of V to Ni other than oxides and halides in our tests, it told rightly whether a magnet has a net moment or is an antiferromagnet in 82 of 96, made strong magnets' net moments 14% too large on average, and gave moments to 13 of 22 that have no magnetic order. Its competing phases and elements may have used any of our builds. Put on one zero, their energies agreed within 0.13 meV per atom in nine of ten, but about one magnetic run in fifty ended in another state."}, "notes": ["The moments are spins alone, and a site's is that within a sphere whose radius is about 0.4 of its atom's shortest bond.", "A label such as Ni1 counts that element's sites, in the structure's order.", "The values with spin–orbit coupling rest on a further run, with no atom moved and the spins started along c. All the others leave it out.", "The polarisation is averaged over about 0.1 eV.", "Moments that are too large can reverse the polarisation's sign, as they do in iron.", "r²SCAN puts the magnetic metals Cr, Fe and Co too low in energy beside many of their compounds, so one that has been made can seem unstable, most of all where that element is among its competing phases.", "In our tests r²SCAN made most magnetic metals' net moments too large, a few by over half. A weak moment can be several times too large, and even a large one may not be real."], "caution": "Some of these results are doubtful; see the notes after them.", "values": {"magnetic_order": "ferromagnetic", "kind_of_order_is_decided_in_this_method": true, "net_moment_μB_per_formula_unit": 2.94, "magnetisation_T": 0.38, "site_moments_μB": {"Cr": 2.49, "Ni1": 0.25}, "spin_polarisation_at_fermi_level_percent": 67, "with_spin_orbit": {"sizes_of_spin_moments_μB": {"Cr": 2.5, "Ni": {"from": 0.01, "to": 0.23}}, "net_spin_moment_μB_per_formula_unit": 2.9}, "without_it_on_the_same_k_points": {"sizes_of_spin_moments_μB": {"Cr": 2.5, "Ni": {"from": 0.01, "to": 0.24}}, "net_spin_moment_μB_per_formula_unit": 2.89}, "list_of_orders": [{"order": "parallel spins", "energy_meV_per_magnetic_atom": 0}, {"order": "spins opposed in all of the Cr–Cr pairs at 3.54 Å, none at 5.00 Å and none at 7.21 Å", "energy_meV_per_magnetic_atom": 19.5}, {"order": "spins opposed in all of the Cr–Cr pairs at 3.54 Å, none at 5.00 Å and half at 7.21 Å", "energy_meV_per_magnetic_atom": 32}, {"order": "spins opposed in all of the Cr–Cr pairs at 3.54 Å, none at 5.00 Å and all at 7.21 Å", "energy_meV_per_magnetic_atom": 60}]}, "structure": {"cell": {"a": 3.538, "c": 7.213}, "sites": [["Cr", "1a", 0, 0, 0], ["Ni", "1c", 0.5, 0.5, 0], ["Ni", "4i", 0, 0.5, 0.2431], ["Sb", "1d", 0.5, 0.5, 0.5]], "relaxed_in": "r²SCAN", "starting_structure": "a guess, made by putting other elements into a known structure and scaling its cell"}, "ground_state": {"method": "r²SCAN", "program": "dft", "energy_above_hull_meV_per_atom": 89}, "notes_on_the_results": {"notes": ["By their coarse meshes of k-points, the list's energies can be several meV off.", "This is the lowest state found from 13 collinear starts. The list's distances and energies, per Cr, are from rougher runs with fewer k-points, on the structure relaxed from parallel spins. With the two compared states relaxed and with the full k-points, the best other state lies 30 meV per Cr higher. The list leaves out further states, from +89 up."]}}